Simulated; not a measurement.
{"material": "amorphous Al₀.₆Hf₀.₄O₁.₀₃N₀.₄₄ on GaN", "family": "amorphous insulators on GaN and silicon carbide", "design": {"channel": "GaN", "host": "Al", "guest": "Hf", "share": 0.4, "nitrogen": 0.3}, "what": "one periodic stack of amorphous Al₀.₆Hf₀.₄O₁.₀₃N₀.₄₄ and GaN(0001), with two interfaces", "formula": "Al30Ga120Hf20H18N144O58", "method": "Quenched from the melt with the learned potential PET-MAD, and partly relaxed in r²SCAN with the channel's inner planes held. The barriers use this stack's line-up, HSE06 edges for the channel, and dielectric-dependent PBE0 edges for the vibrating glass. The channel is two mirrored halves, whose backs are capped with hydrogen and face each other across a gap.", "check_against_measurements": {"summary": "Barriers for holes were compared with 18 photoemission values from three groups, mostly of simple oxides on GaN. A change of insulator within one group's values was 0.63 eV off, against 1.03 eV for predicting no change, but among the metal oxides alone it was hardly better than predicting no change. Barriers for electrons failed the same check (1.6 eV off, no better than no change), and oxynitrides, the interface's own dipole and the other properties are unchecked.", "properties": {"barrier for holes": {"bar": "missed, with an error in a change of 0.63 eV, where 0.5 was allowed and predicting no change gives 1.03", "least_change_taken_as_resolved": "0.65 eV"}}, "failed": {"barrier for electrons": "an error in a change of 1.63 eV, against a bar of 0.50 and 1.60 for predicting no change"}}, "known_limit": "Against 12 measured cases on GaN and SiC, ten of this method's conduction edges were within about 0.8 eV, as often high as low. MgO's was about 3 eV too low, and that of an oxide of Al and Ti 1.5 eV too high. So a change in the barrier for electrons between insulators was no better than predicting none.", "caveats": ["By our own rule, a cell is partly crystallised if its cations' strongest Bragg peak is over half a perfect crystal's. Glassy ones have 0.15 to 0.4 of it, and some lie between.", "The hybrid's gaps of these glasses can miss those of real films by about 2 eV either way. Silica's is 9.9 eV against a measured 8.9 (Afanas'ev and Stesmans, 2000), and MgO's barriers on GaN are 2.3 eV for holes and 0.1 for electrons, against a measured 1.2 and 2.8 (Supardan and colleagues, 2019)."], "against_photoemission": "This very pair wasn't compared. In the check's Al₂O₃ on GaN, the insulator's conduction edge over the channel's valence edge is 0.13 eV above the median of 3 series of measurements (whose values span 0.8 eV), and the barrier for holes is within 0.1 eV of the median of 2 series of measurements (whose values span 0.8 eV). In the check's Al₀.₆₄Ti₀.₃₆O₁.₆₈ on GaN, the insulator's conduction edge over the channel's valence edge is 1.55 eV above one group's measured value, and the barrier for holes is 0.66 eV above one group's measured value. Nitrogen moves the valence edge, and this design may miss by another amount.", "quench_ps": 13.8, "partly_crystallised": false, "strongest_bragg_peak_of_the_cations": 0.293, "barriers_ev": {"electrons": 1.837, "holes": 0.032}, "r2scan_gap_at_one_k_point_ev": 1.495, "largest_force_left_ev_angstrom": 0.121, "structure_from_learned_potential": {"lattice_angstrom": [[9.567, 5.524, 0.0], [-9.567, 5.524, 0.0], [0.0, 0.0, 45.791]], "sites_fractional": [["Ga", 0.9994, 0.4988, 0.612], ["Ga", 0.1639, 0.8301, 0.6107], ["Ga", 0.9968, 0.9975, 0.6114], ["Ga", 0.169, 0.3323, 0.6131], ["Ga", 0.3307, 0.6628, 0.6145], ["Ga", 0.3263, 0.1607, 0.609], ["Ga", 0.4985, 0.5002, 0.6117], ["Ga", 0.6633, 0.8306, 0.614], ["Ga", 0.4984, 0.9963, 0.6107], ["Ga", 0.664, 0.3299, 0.617], ["Ga", 0.8314, 0.6656, 0.6154], ["Ga", 0.8345, 0.1649, 0.6103], ["N", 0.1662, 0.6648, 0.5986], ["N", 0.3305, 0.9948, 0.5969], ["N", 0.1603, 0.1646, 0.5975], ["N", 0.3315, 0.4988, 0.5983], ["N", 0.497, 0.8276, 0.5985], ["N", 0.4995, 0.3304, 0.6004], ["N", 0.6681, 0.6663, 0.5992], ["N", 0.8299, 0.9954, 0.5983], ["N", 0.6671, 0.1689, 0.5988], ["N", 0.8283, 0.4968, 0.6005], ["N", 0.9965, 0.8299, 0.5989], ["N", 0.0025, 0.3333, 0.5993], ["Ga", 0.1674, 0.6664, 0.5559], ["Ga", 0.333, 0.9988, 0.5549], ["Ga", 0.1652, 0.1667, 0.5552], ["Ga", 0.333, 0.5003, 0.556], ["Ga", 0.4996, 0.8318, 0.5561], ["Ga", 0.5015, 0.3336, 0.5565], ["Ga", 0.6676, 0.6673, 0.5564], ["Ga", 0.8323, 0.9987, 0.5557], ["Ga", 0.6666, 0.1679, 0.5561], ["Ga", 0.8319, 0.4995, 0.557], ["Ga", 0.999, 0.8323, 0.5559], ["Ga", 0.0011, 0.3337, 0.556], ["N", 0.0, 0.5, 0.542], ["N", 0.1667, 0.8333, 0.542], ["N", 0.0, 0.0, 0.542], ["N", 0.1667, 0.3333, 0.542], ["N", 0.3333, 0.6667, 0.542], ["N", 0.3333, 0.1667, 0.542], ["N", 0.5, 0.5, 0.542], ["N", 0.6667, 0.8333, 0.542], ["N", 0.5, 0.0, 0.542], ["N", 0.6667, 0.3333, 0.542], ["N", 0.8333, 0.6667, 0.542], ["N", 0.8333, 0.1667, 0.542], ["Ga", 0.0, 0.5, 0.4993], ["Ga", 0.1667, 0.8333, 0.4993], ["Ga", 0.0, 0.0, 0.4993], ["Ga", 0.1667, 0.3333, 0.4993], ["Ga", 0.3333, 0.6667, 0.4993], ["Ga", 0.3333, 0.1667, 0.4993], ["Ga", 0.5, 0.5, 0.4993], ["Ga", 0.6667, 0.8333, 0.4993], ["Ga", 0.5, 0.0, 0.4993], ["Ga", 0.6667, 0.3333, 0.4993], ["Ga", 0.8333, 0.6667, 0.4993], ["Ga", 0.8333, 0.1667, 0.4993], ["N", 0.1667, 0.6667, 0.4853], ["N", 0.3333, 1.0, 0.4853], ["N", 0.1667, 0.1667, 0.4853], ["N", 0.3333, 0.5, 0.4853], ["N", 0.5, 0.8333, 0.4853], ["N", 0.5, 0.3333, 0.4853], ["N", 0.6667, 0.6667, 0.4853], ["N", 0.8333, 1.0, 0.4853], ["N", 0.6667, 0.1667, 0.4853], ["N", 0.8333, 0.5, 0.4853], ["N", 0.0, 0.8333, 0.4853], ["N", 1.0, 0.3333, 0.4853], ["Ga", 0.1667, 0.6667, 0.4426], ["Ga", 0.3333, 1.0, 0.4426], ["Ga", 0.1667, 0.1667, 0.4426], ["Ga", 0.3333, 0.5, 0.4426], ["Ga", 0.5, 0.8333, 0.4426], ["Ga", 0.5, 0.3333, 0.4426], ["Ga", 0.6667, 0.6667, 0.4426], ["Ga", 0.8333, 1.0, 0.4426], ["Ga", 0.6667, 0.1667, 0.4426], ["Ga", 0.8333, 0.5, 0.4426], ["Ga", 0.0, 0.8333, 0.4426], ["Ga", 1.0, 0.3333, 0.4426], ["N", 0.0, 0.5, 0.4286], ["N", 0.1667, 0.8333, 0.4286], ["N", 0.0, 0.0, 0.4286], ["N", 0.1667, 0.3333, 0.4286], ["N", 0.3333, 0.6667, 0.4286], ["N", 0.3333, 0.1667, 0.4286], ["N", 0.5, 0.5, 0.4286], ["N", 0.6667, 0.8333, 0.4286], ["N", 0.5, 0.0, 0.4286], ["N", 0.6667, 0.3333, 0.4286], ["N", 0.8333, 0.6667, 0.4286], ["N", 0.8333, 0.1667, 0.4286], ["Ga", 0.0, 0.5, 0.3859], ["Ga", 0.1667, 0.8333, 0.3859], ["Ga", 0.0, 0.0, 0.3859], ["Ga", 0.1667, 0.3333, 0.3859], ["Ga", 0.3333, 0.6667, 0.3859], ["Ga", 0.3333, 0.1667, 0.3859], ["Ga", 0.5, 0.5, 0.3859], ["Ga", 0.6667, 0.8333, 0.3859], ["Ga", 0.5, 0.0, 0.3859], ["Ga", 0.6667, 0.3333, 0.3859], ["Ga", 0.8333, 0.6667, 0.3859], ["Ga", 0.8333, 0.1667, 0.3859], ["N", 0.1667, 0.6667, 0.3719], ["N", 0.3333, 1.0, 0.3719], ["N", 0.1667, 0.1667, 0.3719], ["N", 0.3333, 0.5, 0.3719], ["N", 0.5, 0.8333, 0.3719], ["N", 0.5, 0.3333, 0.3719], ["N", 0.6667, 0.6667, 0.3719], ["N", 0.8333, 1.0, 0.3719], ["N", 0.6667, 0.1667, 0.3719], ["N", 0.8333, 0.5, 0.3719], ["N", 0.0, 0.8333, 0.3719], ["N", 1.0, 0.3333, 0.3719], ["H", 0.3333, 1.0, 0.3496], ["H", 0.1667, 0.1667, 0.3496], ["H", 0.3333, 0.5, 0.3496], ["H", 0.5, 0.8333, 0.3496], ["H", 0.6667, 0.6667, 0.3496], ["H", 0.6667, 0.1667, 0.3496], ["H", 0.8333, 0.5, 0.3496], ["H", 0.0, 0.8333, 0.3496], ["H", 1.0, 0.3333, 0.3496], ["Ga", 0.0028, 0.5115, 0.9959], ["Ga", 0.1613, 0.8343, 0.0021], ["Ga", 0.0022, 0.0092, 0.003], ["Ga", 0.1732, 0.3399, 0.0019], ["Ga", 0.335, 0.6732, 0.0014], ["Ga", 0.3371, 0.1693, 0.0022], ["Ga", 0.4999, 0.5035, 0.9987], ["Ga", 0.6692, 0.8416, 0.0004], ["Ga", 0.5052, 0.0081, 0.0017], ["Ga", 0.6729, 0.3412, 0.9997], ["Ga", 0.8286, 0.6741, 0.0004], ["Ga", 0.8407, 0.179, 0.9967], ["N", 0.1652, 0.6696, 0.0138], ["N", 0.3324, 0.9989, 0.0143], ["N", 0.1714, 0.172, 0.0152], ["N", 0.3376, 0.5065, 0.0148], ["N", 0.5023, 0.8398, 0.0144], ["N", 0.5036, 0.3397, 0.0144], ["N", 0.6621, 0.6712, 0.0142], ["N", 0.8348, 0.0101, 0.0137], ["N", 0.6741, 0.1752, 0.0139], ["N", 0.8391, 0.511, 0.0127], ["N", 0.9969, 0.839, 0.0153], ["N", 0.0045, 0.3445, 0.012], ["Ga", 0.1655, 0.6656, 0.0566], ["Ga", 0.3333, 0.9994, 0.0572], ["Ga", 0.1676, 0.1675, 0.0576], ["Ga", 0.3348, 0.5008, 0.057], ["Ga", 0.5004, 0.8339, 0.057], ["Ga", 0.5014, 0.3352, 0.0567], ["Ga", 0.6657, 0.6668, 0.0567], ["Ga", 0.8328, 0.0017, 0.0566], ["Ga", 0.6687, 0.1685, 0.0565], ["Ga", 0.8349, 0.5016, 0.0559], ["Ga", 0.9991, 0.8335, 0.0574], ["Ga", 0.9997, 0.335, 0.0557], ["N", 0.0, 0.5, 0.0707], ["N", 0.1667, 0.8333, 0.0707], ["N", 0.0, 0.0, 0.0707], ["N", 0.1667, 0.3333, 0.0707], ["N", 0.3333, 0.6667, 0.0707], ["N", 0.3333, 0.1667, 0.0707], ["N", 0.5, 0.5, 0.0707], ["N", 0.6667, 0.8333, 0.0707], ["N", 0.5, 0.0, 0.0707], ["N", 0.6667, 0.3333, 0.0707], ["N", 0.8333, 0.6667, 0.0707], ["N", 0.8333, 0.1667, 0.0707], ["Ga", 0.0, 0.5, 0.1134], ["Ga", 0.1667, 0.8333, 0.1134], ["Ga", 0.0, 0.0, 0.1134], ["Ga", 0.1667, 0.3333, 0.1134], ["Ga", 0.3333, 0.6667, 0.1134], ["Ga", 0.3333, 0.1667, 0.1134], ["Ga", 0.5, 0.5, 0.1134], ["Ga", 0.6667, 0.8333, 0.1134], ["Ga", 0.5, 0.0, 0.1134], ["Ga", 0.6667, 0.3333, 0.1134], ["Ga", 0.8333, 0.6667, 0.1134], ["Ga", 0.8333, 0.1667, 0.1134], ["N", 0.1667, 0.6667, 0.1274], ["N", 0.3333, 1.0, 0.1274], ["N", 0.1667, 0.1667, 0.1274], ["N", 0.3333, 0.5, 0.1274], ["N", 0.5, 0.8333, 0.1274], ["N", 0.5, 0.3333, 0.1274], ["N", 0.6667, 0.6667, 0.1274], ["N", 0.8333, 1.0, 0.1274], ["N", 0.6667, 0.1667, 0.1274], ["N", 0.8333, 0.5, 0.1274], ["N", 0.0, 0.8333, 0.1274], ["N", 1.0, 0.3333, 0.1274], ["Ga", 0.1667, 0.6667, 0.1702], ["Ga", 0.3333, 1.0, 0.1702], ["Ga", 0.1667, 0.1667, 0.1702], ["Ga", 0.3333, 0.5, 0.1702], ["Ga", 0.5, 0.8333, 0.1702], ["Ga", 0.5, 0.3333, 0.1702], ["Ga", 0.6667, 0.6667, 0.1702], ["Ga", 0.8333, 1.0, 0.1702], ["Ga", 0.6667, 0.1667, 0.1702], ["Ga", 0.8333, 0.5, 0.1702], ["Ga", 0.0, 0.8333, 0.1702], ["Ga", 1.0, 0.3333, 0.1702], ["N", 0.0, 0.5, 0.1841], ["N", 0.1667, 0.8333, 0.1841], ["N", 0.0, 0.0, 0.1841], ["N", 0.1667, 0.3333, 0.1841], ["N", 0.3333, 0.6667, 0.1841], ["N", 0.3333, 0.1667, 0.1841], ["N", 0.5, 0.5, 0.1841], ["N", 0.6667, 0.8333, 0.1841], ["N", 0.5, 0.0, 0.1841], ["N", 0.6667, 0.3333, 0.1841], ["N", 0.8333, 0.6667, 0.1841], ["N", 0.8333, 0.1667, 0.1841], ["Ga", 0.0, 0.5, 0.2269], ["Ga", 0.1667, 0.8333, 0.2269], ["Ga", 0.0, 0.0, 0.2269], ["Ga", 0.1667, 0.3333, 0.2269], ["Ga", 0.3333, 0.6667, 0.2269], ["Ga", 0.3333, 0.1667, 0.2269], ["Ga", 0.5, 0.5, 0.2269], ["Ga", 0.6667, 0.8333, 0.2269], ["Ga", 0.5, 0.0, 0.2269], ["Ga", 0.6667, 0.3333, 0.2269], ["Ga", 0.8333, 0.6667, 0.2269], ["Ga", 0.8333, 0.1667, 0.2269], ["N", 0.1667, 0.6667, 0.2408], ["N", 0.3333, 1.0, 0.2408], ["N", 0.1667, 0.1667, 0.2408], ["N", 0.3333, 0.5, 0.2408], ["N", 0.5, 0.8333, 0.2408], ["N", 0.5, 0.3333, 0.2408], ["N", 0.6667, 0.6667, 0.2408], ["N", 0.8333, 1.0, 0.2408], ["N", 0.6667, 0.1667, 0.2408], ["N", 0.8333, 0.5, 0.2408], ["N", 0.0, 0.8333, 0.2408], ["N", 1.0, 0.3333, 0.2408], ["H", 0.3333, 1.0, 0.2631], ["H", 0.1667, 0.1667, 0.2631], ["H", 0.3333, 0.5, 0.2631], ["H", 0.5, 0.8333, 0.2631], ["H", 0.6667, 0.6667, 0.2631], ["H", 0.6667, 0.1667, 0.2631], ["H", 0.8333, 0.5, 0.2631], ["H", 0.0, 0.8333, 0.2631], ["H", 1.0, 0.3333, 0.2631], ["N", 0.3194, 0.6469, 0.6566], ["O", 0.7081, 0.6501, 0.9086], ["Hf", 0.1215, 0.8763, 0.7856], ["Al", 0.2132, 0.3209, 0.7773], ["Hf", 0.5346, 0.56, 0.8792], ["O", 0.7978, 0.052, 0.7535], ["O", 0.6539, 0.2958, 0.7266], ["O", 0.0855, 0.1806, 0.7588], ["Hf", 0.4328, 0.8245, 0.9007], ["O", 0.5477, 0.4337, 0.7581], ["O", 0.4831, 0.2231, 0.9159], ["O", 0.3335, 0.3237, 0.8039], ["Al", 0.3627, 0.2146, 0.8896], ["O", 0.2294, 0.6346, 0.9067], ["Hf", 0.7372, 0.8479, 0.7526], ["O", 0.9323, 0.8923, 0.7596], ["O", 0.1321, 0.7758, 0.7487], ["Hf", 0.1618, 0.6524, 0.6809], ["Hf", 0.7585, 0.6964, 0.828], ["O", 0.0803, 0.3733, 0.9181], ["O", 0.1136, 0.1706, 0.8464], ["O", 0.6761, 0.7194, 0.7875], ["O", 0.356, 0.6197, 0.8118], ["N", 0.3815, 0.1395, 0.6972], ["O", 0.3786, 0.1695, 0.9632], ["Al", 0.9091, 0.5473, 0.8027], ["N", 0.0092, 0.1211, 0.7063], ["Al", 0.8636, 0.69, 0.8882], ["O", 0.9943, 0.5206, 0.9529], ["O", 0.108, 0.3488, 0.8022], ["O", 0.8147, 0.7248, 0.9616], ["Al", 0.4555, 0.4544, 0.7272], ["O", 0.6759, 0.3568, 0.9601], ["N", 0.5034, 0.5021, 0.9553], ["N", 0.5568, 0.1827, 0.8372], ["O", 0.9858, 0.9829, 0.6533], ["N", 0.4965, 0.0039, 0.6516], ["O", 0.84, 0.5137, 0.7669], ["Al", 0.3628, 0.6261, 0.7355], ["Al", 0.3384, 0.0031, 0.6662], ["N", 0.66, 0.8306, 0.656], ["Al", 0.443, 0.8801, 0.778], ["N", 0.8285, 0.1626, 0.8385], ["O", 0.8235, 0.1491, 0.6509], ["Al", 0.1764, 0.4764, 0.8866], ["O", 0.3139, 0.8998, 0.9216], ["Hf", 0.4978, 0.8356, 0.6785], ["N", 0.6193, 0.0007, 0.9068], ["Hf", 0.1997, 0.1754, 0.681], ["O", 0.099, 0.9428, 0.7011], ["Al", 0.6155, 0.3722, 0.8419], ["Hf", 0.3841, 0.9884, 0.8348], ["O", 0.2058, 0.0389, 0.755], ["Al", 0.6493, 0.6924, 0.9412], ["O", 0.2021, 0.1687, 0.9094], ["Al", 0.2859, 0.2043, 0.8342], ["O", 0.9009, 0.8242, 0.859], ["O", 0.9472, 0.7239, 0.8081], ["Hf", 0.1122, 0.7154, 0.9243], ["Al", 0.0076, 0.843, 0.6689], ["O", 0.4905, 0.7726, 0.7565], ["O", 0.273, 0.0635, 0.8672], ["Al", 0.5192, 0.3378, 0.948], ["O", 0.8429, 0.3218, 0.8961], ["Al", 0.0575, 0.0239, 0.7359], ["Hf", 0.2977, 0.9686, 0.7276], ["Al", 0.9138, 0.356, 0.9336], ["O", 0.6371, 0.4871, 0.8111], ["Al", 0.6706, 0.1452, 0.6657], ["O", 0.668, 0.8562, 0.959], ["O", 0.9992, 0.5137, 0.6525], ["Hf", 0.788, 0.1232, 0.8818], ["Al", 0.67, 0.3754, 0.7625], ["N", 0.6868, 0.3252, 0.6624], ["Al", 0.679, 0.0168, 0.9445], ["O", 0.0155, 0.0177, 0.9618], ["O", 0.318, 0.36, 0.7007], ["N", 0.3887, 0.8298, 0.8594], ["N", 0.5517, 0.9461, 0.8105], ["Hf", 0.3253, 0.516, 0.9385], ["Al", 0.9643, 0.199, 0.7378], ["N", 0.4664, 0.0029, 0.7491], ["O", 0.3183, 0.8553, 0.6931], ["Hf", 0.4845, 0.5264, 0.7927], ["O", 0.9648, 0.5977, 0.8894], ["O", 0.2041, 0.3313, 0.6532], ["Al", 0.4817, 0.7799, 0.8323], ["N", 0.3454, 0.4769, 0.757], ["N", 0.0844, 0.446, 0.8527], ["N", 0.1968, 0.5866, 0.7191], ["O", 0.1559, 0.8339, 0.6532], ["O", 0.2338, 0.0384, 0.8147], ["O", 0.5935, 0.4714, 0.7018], ["Hf", 0.8302, 0.0079, 0.6804], ["Al", 0.9244, 0.4499, 0.8662], ["Hf", 0.654, 0.6582, 0.6799], ["O", 0.1047, 0.8095, 0.963], ["O", 0.1997, 0.3351, 0.9619], ["N", 0.8525, 0.1825, 0.9538], ["O", 0.3198, 0.66, 0.9618], ["Al", 0.423, 0.0658, 0.9388], ["O", 0.7194, 0.5546, 0.8624], ["Al", 0.3453, 0.4965, 0.6723], ["O", 0.9541, 0.5766, 0.7028], ["Hf", 0.0494, 0.1783, 0.9334], ["Hf", 0.6661, 0.1287, 0.7403], ["N", 0.6698, 0.0375, 0.6984], ["Hf", 0.0547, 0.0058, 0.8794], ["Al", 0.019, 0.2574, 0.8347], ["O", 0.7711, 0.8265, 0.7093], ["O", 0.2871, 0.8535, 0.7975], ["O", 0.8324, 0.4431, 0.8342], ["N", 0.5809, 0.6929, 0.8452], ["Al", 0.1704, 0.5227, 0.8153], ["O", 0.5319, 0.0253, 0.9611], ["O", 0.6871, 0.2355, 0.7808], ["Al", 0.98, 0.8544, 0.9483], ["N", 0.4453, 0.3492, 0.861], ["O", 0.5059, 0.6881, 0.9152], ["O", 0.927, 0.3316, 0.7386], ["Al", 0.8507, 0.5061, 0.6705], ["O", 0.0703, 0.5643, 0.7918], ["Hf", 0.021, 0.5474, 0.7425], ["Al", 0.6759, 0.1406, 0.8156], ["N", 0.8429, 0.6701, 0.6588], ["O", 0.4968, 0.5186, 0.6518], ["N", 0.0148, 0.8344, 0.9107], ["O", 0.3242, 0.4633, 0.8939], ["N", 0.9285, 0.0726, 0.8978], ["N", 0.4769, 0.6394, 0.7034], ["Al", 0.5609, 0.2995, 0.6947], ["O", 0.278, 0.1085, 0.6472]]}, "structure_after_r2scan": {"lattice_angstrom": [[9.567, 5.524, 0.0], [-9.567, 5.524, 0.0], [0.0, 0.0, 45.791]], "sites_fractional": [["Ga", 0.9995, 0.4979, 0.612], ["Ga", 0.1643, 0.8296, 0.6108], ["Ga", 0.9972, 0.9967, 0.6115], ["Ga", 0.1697, 0.3311, 0.6131], ["Ga", 0.3308, 0.6612, 0.6147], ["Ga", 0.3265, 0.1593, 0.6093], ["Ga", 0.4984, 0.4989, 0.6118], ["Ga", 0.663, 0.8292, 0.6146], ["Ga", 0.4985, 0.9949, 0.6109], ["Ga", 0.6643, 0.3282, 0.6171], ["Ga", 0.8314, 0.6641, 0.6154], ["Ga", 0.835, 0.1639, 0.6105], ["N", 0.1662, 0.6641, 0.5986], ["N", 0.3309, 0.994, 0.5968], ["N", 0.1609, 0.1634, 0.5975], ["N", 0.3318, 0.4976, 0.5982], ["N", 0.4973, 0.8264, 0.5986], ["N", 0.4995, 0.3291, 0.6003], ["N", 0.668, 0.6652, 0.5992], ["N", 0.8302, 0.9945, 0.5984], ["N", 0.6676, 0.1676, 0.5988], ["N", 0.8283, 0.4955, 0.6003], ["N", 0.9966, 0.829, 0.5989], ["N", 0.0029, 0.3324, 0.5992], ["Ga", 0.1676, 0.6664, 0.5561], ["Ga", 0.3331, 0.9987, 0.555], ["Ga", 0.1652, 0.1667, 0.5554], ["Ga", 0.333, 0.5002, 0.5561], ["Ga", 0.4997, 0.8316, 0.5564], ["Ga", 0.5014, 0.3335, 0.5567], ["Ga", 0.6677, 0.6674, 0.5567], ["Ga", 0.8322, 0.9984, 0.5559], ["Ga", 0.6667, 0.1679, 0.5562], ["Ga", 0.8317, 0.4994, 0.5571], ["Ga", 0.9989, 0.8322, 0.5561], ["Ga", 0.0011, 0.3336, 0.5562], ["N", 0.0, 0.5, 0.542], ["N", 0.1667, 0.8333, 0.542], ["N", 0.0, 0.0, 0.542], ["N", 0.1667, 0.3333, 0.542], ["N", 0.3333, 0.6667, 0.542], ["N", 0.3333, 0.1667, 0.542], ["N", 0.5, 0.5, 0.542], ["N", 0.6667, 0.8333, 0.542], ["N", 0.5, 0.0, 0.542], ["N", 0.6667, 0.3333, 0.542], ["N", 0.8333, 0.6667, 0.542], ["N", 0.8333, 0.1667, 0.542], ["Ga", 0.0, 0.5, 0.4993], ["Ga", 0.1667, 0.8333, 0.4993], ["Ga", 0.0, 0.0, 0.4993], ["Ga", 0.1667, 0.3333, 0.4993], ["Ga", 0.3333, 0.6667, 0.4993], ["Ga", 0.3333, 0.1667, 0.4993], ["Ga", 0.5, 0.5, 0.4993], ["Ga", 0.6667, 0.8333, 0.4993], ["Ga", 0.5, 0.0, 0.4993], ["Ga", 0.6667, 0.3333, 0.4993], ["Ga", 0.8333, 0.6667, 0.4993], ["Ga", 0.8333, 0.1667, 0.4993], ["N", 0.1667, 0.6667, 0.4853], ["N", 0.3333, 1.0, 0.4853], ["N", 0.1667, 0.1667, 0.4853], ["N", 0.3333, 0.5, 0.4853], ["N", 0.5, 0.8333, 0.4853], ["N", 0.5, 0.3333, 0.4853], ["N", 0.6667, 0.6667, 0.4853], ["N", 0.8333, 1.0, 0.4853], ["N", 0.6667, 0.1667, 0.4853], ["N", 0.8333, 0.5, 0.4853], ["N", 0.0, 0.8333, 0.4853], ["N", 1.0, 0.3333, 0.4853], ["Ga", 0.1667, 0.6667, 0.4426], ["Ga", 0.3333, 1.0, 0.4426], ["Ga", 0.1667, 0.1667, 0.4426], ["Ga", 0.3333, 0.5, 0.4426], ["Ga", 0.5, 0.8333, 0.4426], ["Ga", 0.5, 0.3333, 0.4426], ["Ga", 0.6667, 0.6667, 0.4426], ["Ga", 0.8333, 1.0, 0.4426], ["Ga", 0.6667, 0.1667, 0.4426], ["Ga", 0.8333, 0.5, 0.4426], ["Ga", 0.0, 0.8333, 0.4426], ["Ga", 1.0, 0.3333, 0.4426], ["N", 0.0, 0.5, 0.4286], ["N", 0.1667, 0.8333, 0.4286], ["N", 0.0, 0.0, 0.4286], ["N", 0.1667, 0.3333, 0.4286], ["N", 0.3333, 0.6667, 0.4286], ["N", 0.3333, 0.1667, 0.4286], ["N", 0.5, 0.5, 0.4286], ["N", 0.6667, 0.8333, 0.4286], ["N", 0.5, 0.0, 0.4286], ["N", 0.6667, 0.3333, 0.4286], ["N", 0.8333, 0.6667, 0.4286], ["N", 0.8333, 0.1667, 0.4286], ["Ga", 0.0, 0.5, 0.3859], ["Ga", 0.1667, 0.8333, 0.3859], ["Ga", 0.0, 0.0, 0.3859], ["Ga", 0.1667, 0.3333, 0.3859], ["Ga", 0.3333, 0.6667, 0.3859], ["Ga", 0.3333, 0.1667, 0.3859], ["Ga", 0.5, 0.5, 0.3859], ["Ga", 0.6667, 0.8333, 0.3859], ["Ga", 0.5, 0.0, 0.3859], ["Ga", 0.6667, 0.3333, 0.3859], ["Ga", 0.8333, 0.6667, 0.3859], ["Ga", 0.8333, 0.1667, 0.3859], ["N", 0.1667, 0.6667, 0.3719], ["N", 0.3333, 1.0, 0.3719], ["N", 0.1667, 0.1667, 0.3719], ["N", 0.3333, 0.5, 0.3719], ["N", 0.5, 0.8333, 0.3719], ["N", 0.5, 0.3333, 0.3719], ["N", 0.6667, 0.6667, 0.3719], ["N", 0.8333, 1.0, 0.3719], ["N", 0.6667, 0.1667, 0.3719], ["N", 0.8333, 0.5, 0.3719], ["N", 0.0, 0.8333, 0.3719], ["N", 1.0, 0.3333, 0.3719], ["H", 0.3333, 1.0, 0.3496], ["H", 0.1667, 0.1667, 0.3496], ["H", 0.3333, 0.5, 0.3496], ["H", 0.5, 0.8333, 0.3496], ["H", 0.6667, 0.6667, 0.3496], ["H", 0.6667, 0.1667, 0.3496], ["H", 0.8333, 0.5, 0.3496], ["H", 0.0, 0.8333, 0.3496], ["H", 1.0, 0.3333, 0.3496], ["Ga", 0.0027, 0.5076, 0.9957], ["Ga", 0.1612, 0.831, 0.0018], ["Ga", 0.002, 0.0056, 0.0026], ["Ga", 0.1732, 0.3367, 0.0015], ["Ga", 0.3349, 0.6702, 0.0011], ["Ga", 0.3368, 0.1658, 0.0018], ["Ga", 0.4998, 0.4999, 0.9985], ["Ga", 0.6692, 0.8381, 0.0002], ["Ga", 0.5056, 0.0056, 0.0015], ["Ga", 0.6728, 0.3384, 0.9996], ["Ga", 0.8291, 0.6711, 0.0003], ["Ga", 0.8409, 0.1756, 0.9964], ["N", 0.1652, 0.6664, 0.0137], ["N", 0.3326, 0.996, 0.0143], ["N", 0.1712, 0.1688, 0.015], ["N", 0.3376, 0.5038, 0.0146], ["N", 0.5025, 0.8371, 0.0142], ["N", 0.5031, 0.3364, 0.0143], ["N", 0.6623, 0.6683, 0.0141], ["N", 0.8349, 0.0069, 0.0136], ["N", 0.6744, 0.1728, 0.0139], ["N", 0.8394, 0.5083, 0.0127], ["N", 0.9972, 0.8363, 0.0153], ["N", 0.0047, 0.3414, 0.012], ["Ga", 0.1655, 0.6653, 0.0564], ["Ga", 0.3333, 0.9992, 0.057], ["Ga", 0.1676, 0.1672, 0.0574], ["Ga", 0.3348, 0.5006, 0.0568], ["Ga", 0.5004, 0.8337, 0.0567], ["Ga", 0.5012, 0.3348, 0.0566], ["Ga", 0.6655, 0.6665, 0.0565], ["Ga", 0.8329, 0.0015, 0.0564], ["Ga", 0.6687, 0.1682, 0.0563], ["Ga", 0.835, 0.5014, 0.0558], ["Ga", 0.9991, 0.8333, 0.0573], ["Ga", 0.9997, 0.3347, 0.0555], ["N", 0.0, 0.5, 0.0707], ["N", 0.1667, 0.8333, 0.0707], ["N", 0.0, 0.0, 0.0707], ["N", 0.1667, 0.3333, 0.0707], ["N", 0.3333, 0.6667, 0.0707], ["N", 0.3333, 0.1667, 0.0707], ["N", 0.5, 0.5, 0.0707], ["N", 0.6667, 0.8333, 0.0707], ["N", 0.5, 0.0, 0.0707], ["N", 0.6667, 0.3333, 0.0707], ["N", 0.8333, 0.6667, 0.0707], ["N", 0.8333, 0.1667, 0.0707], ["Ga", 0.0, 0.5, 0.1134], ["Ga", 0.1667, 0.8333, 0.1134], ["Ga", 0.0, 0.0, 0.1134], ["Ga", 0.1667, 0.3333, 0.1134], ["Ga", 0.3333, 0.6667, 0.1134], ["Ga", 0.3333, 0.1667, 0.1134], ["Ga", 0.5, 0.5, 0.1134], ["Ga", 0.6667, 0.8333, 0.1134], ["Ga", 0.5, 0.0, 0.1134], ["Ga", 0.6667, 0.3333, 0.1134], ["Ga", 0.8333, 0.6667, 0.1134], ["Ga", 0.8333, 0.1667, 0.1134], ["N", 0.1667, 0.6667, 0.1274], ["N", 0.3333, 1.0, 0.1274], ["N", 0.1667, 0.1667, 0.1274], ["N", 0.3333, 0.5, 0.1274], ["N", 0.5, 0.8333, 0.1274], ["N", 0.5, 0.3333, 0.1274], ["N", 0.6667, 0.6667, 0.1274], ["N", 0.8333, 1.0, 0.1274], ["N", 0.6667, 0.1667, 0.1274], ["N", 0.8333, 0.5, 0.1274], ["N", 0.0, 0.8333, 0.1274], ["N", 1.0, 0.3333, 0.1274], ["Ga", 0.1667, 0.6667, 0.1702], ["Ga", 0.3333, 1.0, 0.1702], ["Ga", 0.1667, 0.1667, 0.1702], ["Ga", 0.3333, 0.5, 0.1702], ["Ga", 0.5, 0.8333, 0.1702], ["Ga", 0.5, 0.3333, 0.1702], ["Ga", 0.6667, 0.6667, 0.1702], ["Ga", 0.8333, 1.0, 0.1702], ["Ga", 0.6667, 0.1667, 0.1702], ["Ga", 0.8333, 0.5, 0.1702], ["Ga", 0.0, 0.8333, 0.1702], ["Ga", 1.0, 0.3333, 0.1702], ["N", 0.0, 0.5, 0.1841], ["N", 0.1667, 0.8333, 0.1841], ["N", 0.0, 0.0, 0.1841], ["N", 0.1667, 0.3333, 0.1841], ["N", 0.3333, 0.6667, 0.1841], ["N", 0.3333, 0.1667, 0.1841], ["N", 0.5, 0.5, 0.1841], ["N", 0.6667, 0.8333, 0.1841], ["N", 0.5, 0.0, 0.1841], ["N", 0.6667, 0.3333, 0.1841], ["N", 0.8333, 0.6667, 0.1841], ["N", 0.8333, 0.1667, 0.1841], ["Ga", 0.0, 0.5, 0.2269], ["Ga", 0.1667, 0.8333, 0.2269], ["Ga", 0.0, 0.0, 0.2269], ["Ga", 0.1667, 0.3333, 0.2269], ["Ga", 0.3333, 0.6667, 0.2269], ["Ga", 0.3333, 0.1667, 0.2269], ["Ga", 0.5, 0.5, 0.2269], ["Ga", 0.6667, 0.8333, 0.2269], ["Ga", 0.5, 0.0, 0.2269], ["Ga", 0.6667, 0.3333, 0.2269], ["Ga", 0.8333, 0.6667, 0.2269], ["Ga", 0.8333, 0.1667, 0.2269], ["N", 0.1667, 0.6667, 0.2408], ["N", 0.3333, 1.0, 0.2408], ["N", 0.1667, 0.1667, 0.2408], ["N", 0.3333, 0.5, 0.2408], ["N", 0.5, 0.8333, 0.2408], ["N", 0.5, 0.3333, 0.2408], ["N", 0.6667, 0.6667, 0.2408], ["N", 0.8333, 1.0, 0.2408], ["N", 0.6667, 0.1667, 0.2408], ["N", 0.8333, 0.5, 0.2408], ["N", 0.0, 0.8333, 0.2408], ["N", 1.0, 0.3333, 0.2408], ["H", 0.3333, 1.0, 0.2631], ["H", 0.1667, 0.1667, 0.2631], ["H", 0.3333, 0.5, 0.2631], ["H", 0.5, 0.8333, 0.2631], ["H", 0.6667, 0.6667, 0.2631], ["H", 0.6667, 0.1667, 0.2631], ["H", 0.8333, 0.5, 0.2631], ["H", 0.0, 0.8333, 0.2631], ["H", 1.0, 0.3333, 0.2631], ["N", 0.3198, 0.6442, 0.6565], ["O", 0.7115, 0.6469, 0.9083], ["Hf", 0.1234, 0.8702, 0.7859], ["Al", 0.2135, 0.3143, 0.7773], ["Hf", 0.5365, 0.5533, 0.8791], ["O", 0.7975, 0.0475, 0.7535], ["O", 0.655, 0.2901, 0.7264], ["O", 0.0855, 0.1736, 0.759], ["Hf", 0.4339, 0.8174, 0.9005], ["O", 0.5465, 0.4255, 0.7579], ["O", 0.4846, 0.2175, 0.9157], ["O", 0.3343, 0.3163, 0.8034], ["Al", 0.3643, 0.2074, 0.8891], ["O", 0.2306, 0.6261, 0.9066], ["Hf", 0.7367, 0.843, 0.7532], ["O", 0.9307, 0.886, 0.7595], ["O", 0.1326, 0.7708, 0.7486], ["Hf", 0.1615, 0.6485, 0.6809], ["Hf", 0.7597, 0.6891, 0.8279], ["O", 0.0826, 0.3654, 0.918], ["O", 0.1153, 0.1632, 0.8459], ["O", 0.6767, 0.7117, 0.7875], ["O", 0.3575, 0.6129, 0.8116], ["N", 0.3807, 0.1359, 0.6974], ["O", 0.3797, 0.1635, 0.963], ["Al", 0.9099, 0.5402, 0.8024], ["N", 0.0086, 0.1157, 0.7065], ["Al", 0.8659, 0.6832, 0.888], ["O", 0.9955, 0.5117, 0.9529], ["O", 0.109, 0.3426, 0.8022], ["O", 0.8147, 0.7187, 0.9615], ["Al", 0.4546, 0.4482, 0.7273], ["O", 0.6754, 0.3529, 0.9602], ["N", 0.5038, 0.4973, 0.9553], ["N", 0.5589, 0.1759, 0.8371], ["O", 0.9861, 0.9812, 0.6531], ["N", 0.4966, 0.001, 0.6516], ["O", 0.8403, 0.5084, 0.7666], ["Al", 0.3643, 0.6216, 0.7356], ["Al", 0.3391, 0.0007, 0.6663], ["N", 0.6583, 0.8273, 0.6564], ["Al", 0.4435, 0.8726, 0.7779], ["N", 0.8298, 0.1541, 0.8381], ["O", 0.8233, 0.1459, 0.6509], ["Al", 0.1777, 0.4683, 0.8863], ["O", 0.3156, 0.8932, 0.9217], ["Hf", 0.4979, 0.8323, 0.6802], ["N", 0.6193, 0.9947, 0.9067], ["Hf", 0.2, 0.1724, 0.6812], ["O", 0.0982, 0.9384, 0.7011], ["Al", 0.6163, 0.3647, 0.8417], ["Hf", 0.3866, 0.9823, 0.8346], ["O", 0.2054, 0.0327, 0.7552], ["Al", 0.6496, 0.6858, 0.9408], ["O", 0.2037, 0.1604, 0.9091], ["Al", 0.2885, 0.1983, 0.8338], ["O", 0.9034, 0.8172, 0.8588], ["O", 0.9483, 0.7168, 0.8078], ["Hf", 0.114, 0.7083, 0.9242], ["Al", 0.0082, 0.8408, 0.6689], ["O", 0.495, 0.7687, 0.7559], ["O", 0.2751, 0.0552, 0.867], ["Al", 0.5191, 0.3326, 0.9477], ["O", 0.8457, 0.3133, 0.8958], ["Al", 0.057, 0.0178, 0.7361], ["Hf", 0.2967, 0.9631, 0.7277], ["Al", 0.9169, 0.348, 0.9332], ["O", 0.6383, 0.4791, 0.8108], ["Al", 0.6703, 0.1414, 0.6658], ["O", 0.6675, 0.8498, 0.9589], ["O", 0.9978, 0.5109, 0.6521], ["Hf", 0.7889, 0.1136, 0.8815], ["Al", 0.6704, 0.3697, 0.7626], ["N", 0.6864, 0.3222, 0.6621], ["Al", 0.6798, 0.0111, 0.9442], ["O", 0.0163, 0.0105, 0.9616], ["O", 0.3182, 0.3561, 0.7005], ["N", 0.3922, 0.8237, 0.8593], ["N", 0.5542, 0.9394, 0.81], ["Hf", 0.3243, 0.5105, 0.9381], ["Al", 0.9645, 0.1938, 0.7383], ["N", 0.4653, 0.9946, 0.7488], ["O", 0.3171, 0.8527, 0.6925], ["Hf", 0.4853, 0.5188, 0.7928], ["O", 0.9657, 0.5897, 0.8893], ["O", 0.2049, 0.3286, 0.653], ["Al", 0.4842, 0.7729, 0.8321], ["N", 0.3452, 0.471, 0.7569], ["N", 0.0856, 0.4384, 0.8524], ["N", 0.2, 0.5862, 0.7188], ["O", 0.1556, 0.8318, 0.6528], ["O", 0.2363, 0.0322, 0.8145], ["O", 0.5933, 0.4669, 0.7018], ["Hf", 0.8309, 0.0055, 0.6807], ["Al", 0.925, 0.442, 0.866], ["Hf", 0.6542, 0.6543, 0.6802], ["O", 0.1037, 0.8008, 0.963], ["O", 0.2009, 0.3296, 0.9619], ["N", 0.8534, 0.1762, 0.9538], ["O", 0.319, 0.6544, 0.9616], ["Al", 0.4252, 0.0602, 0.9383], ["O", 0.7198, 0.5483, 0.8622], ["Al", 0.3454, 0.4935, 0.6724], ["O", 0.9548, 0.5717, 0.7028], ["Hf", 0.0529, 0.1702, 0.9328], ["Hf", 0.6646, 0.1224, 0.7407], ["N", 0.6701, 0.0349, 0.6982], ["Hf", 0.0566, 0.9973, 0.8787], ["Al", 0.0204, 0.25, 0.8345], ["O", 0.7667, 0.8227, 0.7094], ["O", 0.2875, 0.845, 0.7974], ["O", 0.8337, 0.4364, 0.8339], ["N", 0.5822, 0.6857, 0.8455], ["Al", 0.1719, 0.5165, 0.8152], ["O", 0.5334, 0.0207, 0.9611], ["O", 0.6871, 0.2298, 0.7806], ["Al", 0.9801, 0.8467, 0.948], ["N", 0.446, 0.3416, 0.8603], ["O", 0.507, 0.6807, 0.9152], ["O", 0.9324, 0.3297, 0.7387], ["Al", 0.851, 0.5031, 0.6707], ["O", 0.0713, 0.5576, 0.7915], ["Hf", 0.0228, 0.5434, 0.7426], ["Al", 0.6775, 0.1339, 0.8156], ["N", 0.8434, 0.6677, 0.6587], ["O", 0.4974, 0.5164, 0.6517], ["N", 0.0171, 0.8275, 0.9104], ["O", 0.3258, 0.4558, 0.8938], ["N", 0.9308, 0.0651, 0.8975], ["N", 0.4757, 0.6344, 0.703], ["Al", 0.5607, 0.2949, 0.695], ["O", 0.2777, 0.105, 0.6471]]}, "definitions": "The barrier for holes is the channel's valence edge less the insulator's, and that for electrons is the insulator's conduction edge less the channel's. By our own rule, the glass's valence edge passes over one filled level for every 20 anions, which in oxides usually puts it 0.2 to 0.7 eV under the highest, and with nitrogen can put it further. Its conduction edge passes over up to as many empty levels that are spread over fewer than ten atoms.", "run_times": ["r²SCAN and HSE06 on the channel's crystal (4 atoms): 11 s on 16 vCPUs (Intel Xeon).", "melt, quench and vibrations of the glass with PET-MAD, 6 runs (119 atoms): 1,977 to 2,906 s each on 4 vCPUs (AMD EPYC).", "r²SCAN relaxation of the glass in the DFT code, 6 runs (119 atoms): 274 to 944 s each on 16 vCPUs (Intel Xeon).", "levels of the glass in the DFT code, once with HSE06 and twice with dielectric-dependent PBE0, 6 runs (119 atoms): 588 to 888 s each on 16 vCPUs (Intel Xeon).", "melt and quench of the insulator on the channel with PET-MAD, 10 runs (300 atoms): 1,550 to 3,020 s each on 16 vCPUs (AMD EPYC).", "r²SCAN relaxation of the stack in the DFT code, 10 runs (390 atoms): 512 to 1,685 s each on 16 vCPUs (Intel Xeon)."]}